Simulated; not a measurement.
{"formula": "Y5PtZn4", "space_group": "P4/mmm", "property": "plasma frequency and Fermi velocity", "method": {"name": "r²SCAN", "program": "The DFT code and BoltzTraP2 26.3.1", "known_error": "In our tests on 28 metals, its plasma frequencies missed the measured ones by 13% in the median and were mostly too high, most of all in the magnets Fe and FeSn, at 1.7 and 2.6 times the measured."}, "notes": ["BoltzTraP2 interpolated the bands from 630 irreducible k-points. The sums over the Fermi surface are at 300 K, without spin–orbit coupling. The plasma frequency is Drude's, unscreened. All electrons are taken to have one mean free path λ, which isn't calculated. Correlations that make electrons heavier are left out."], "values": {"plasma_frequency_eV": 3.73, "rms_fermi_velocity_1e5_m_per_s": 3.93, "resistivity_times_mean_free_path_1e-16_ohm_m2": 15.1, "lowest_plasma_frequency_eV": 3.0, "highest_plasma_frequency_eV": 4.04, "resistivity_times_mean_free_path_along_best_axis_1e-16_ohm_m2": 13.2, "resistivity_times_mean_free_path_along_worst_axis_1e-16_ohm_m2": 20.8}, "structure": {"cell": {"a": 3.556, "c": 17.636}, "sites": [["Y", "1a", 0, 0, 0], ["Y", "2g", 0, 0, 0.2026], ["Y", "2g", 0, 0, 0.4055], ["Pt", "1d", 0.5, 0.5, 0.5], ["Zn", "2h", 0.5, 0.5, 0.1017], ["Zn", "2h", 0.5, 0.5, 0.3007]], "relaxed_in": "r²SCAN", "starting_structure": "a calculated one from the Alexandria database"}, "ground_state": {"method": "r²SCAN", "program": "dft", "energy_above_hull_meV_per_atom": 15, "magnetic_order": "none"}, "notes_on_the_results": {"notes": ["The plasma frequency is 4.04 eV in the ab plane and 3.00 along c, with a root mean square of 3.73. On their own k-mesh, these sums have 0.77 states per eV and atom at the Fermi level.", "The resistivity times λ is 13.2 × 10⁻¹⁶ Ω m² in the ab plane and 20.8 along c, with a harmonic mean of 15.1."]}, "run_times": {"this_property": ["r²SCAN single point with band energies (10 atoms, 256 k-points, bands at 45 k-points): 16 s on 4 vCPUs (AMD EPYC).", "r²SCAN single point with band energies, 6 runs (10 atoms, 256 k-points): from 9 s (bands at 110 k-points) to 25 s (bands at 630 k-points) on 16 vCPUs (AMD EPYC), summing to 90 s.", "BoltzTraP2, band interpolation and Boltzmann transport, 4 runs (10 atoms, 9 bands): from 4 s (45 irreducible k-points) to 11 s (630 irreducible k-points) on 4 vCPUs, summing to 27 s.", "Together these used 27 vCPU-minutes."]}}